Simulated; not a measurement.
{"formula": "Y1.958Sb0.042O3", "space_group": "Ia-3", "property": "random alloy", "of": {"alloy": "(Y1-xSbx)2O3", "x": 0.021}, "method": {"name": "r²SCAN on a special quasirandom cell of 120 atoms, at 0 K and without the entropy of mixing; the gap is HSE06's without spin–orbit coupling, self-consistent on one k-point, plus what a dense mesh adds in the end members, and with degenerate band edges averaged", "program": "The DFT code, and icet 4.0 for the arrangement", "known_error": "In our tests on 31 oxides and halides of Zn, Cd, Ga, In, Ge, Sn or Sb, HSE06's gap was nearly always narrower than the measured one, by 0.55 eV on average."}, "notes": ["In our tests two codes' mixing energies differed by up to 1.3 meV per atom, which here would be 0.16 eV in the interaction parameter.", "The cell holds a single Sb atom, so it shows an isolated impurity and no clusters.", "The distances are means over each shared site's 6 nearest atoms in the structure that is given, and leave out any bond that the cell has formed since.", "Sb could take 2 kinds of site, and which it prefers wasn't sought.", "The formation energy is relative to hcp Y (ferromagnetic in r²SCAN, unlike the real metal; the moments lower that metal by about 40 meV per Y atom), rhombohedral Sb and O₂ molecules.", "Coordinates of k are in the reciprocal axes of the conventional cell."], "caution": "Some of these results are doubtful; see the notes after them.", "structure": {"cell": {"a": 10.616}, "sites": [[{"Y": 0.979, "Sb": 0.021}, "8a", 0, 0, 0], [{"Y": 0.979, "Sb": 0.021}, "24d", 0.2821, 0, 0.25], ["O", "48e", 0.098, 0.1409, 0.63]], "relaxed_in": "r²SCAN", "starting_structure": "one between the relaxed Y2O3 and Sb2O3, both begun in the structure of Y2O3, which is a measured one from the Crystallography Open Database"}, "values": {"band_gap_eV": 3.97, "band_gap_with_spin_orbit_eV": 3.97, "gap_type": null, "bowing_at_this_x_eV": null, "end_members_gaps_in_this_structure_eV": {"Y2O3": 5.65}, "mixing_energy_meV_per_atom": 3.4, "interaction_parameter_eV_per_shared_site": 0.422, "formation_energy_eV_per_atom": -3.811, "density_g_per_cm3": 5.04, "volume_Å3_per_atom": 14.96, "volume_above_vegards_law_percent": -0.2, "mean_lengths_of_the_given_structures_bonds_Å": {"Y–O": 2.29, "Sb–O": 2.36}}, "ground_state": {"method": "r²SCAN", "program": "dft", "energy_above_hull_meV_per_atom": 13}, "notes_on_the_results": {"notes": ["The cell didn't keep the structure that is given, since the atoms of one kind of site moved 0.13 Å together, so its values are those of a distorted form.", "The valence top has only 33% of its weight near k = (0.53, 0, 0). So the gap is neither direct nor indirect, and may be that of an impurity level within Y2O3's gap.", "The bowing has no value, since the end members' structures differ too much. Taken as they stand, the gaps would give 77.97 eV.", "In the form that it relaxes to, Sb2O3 has a gap of 1.29 eV.", "Sb2O3 keeps this space group, but differs much from Y2O3 in its atoms' places or its cell's shape, and the mixing energy and Vegard's law are taken from that form.", "By a learned potential, Sb2O3 would distort in this structure and gain 178 meV per atom. Its energy and volume leave that out, while the alloy's cell was free to distort, so the mixing energy may be too low, and the departure from Vegard's law may be the distortion's.", "Among measured and predicted phases the hull is of Y2O3 (Ia-3), Y3SbO7 (Cmcm) and Sb, and lies 10 meV per atom below those end members.", "The structure is the supercell's average, in Y2O3's symmetry, and the atoms lie up to 0.41 Å from its sites. A learned potential took the relaxation's first steps, and DFT finished it."]}, "run_times": {"this_property": ["The learned potential PET-MAD, first guess at the structure, which DFT may not use, 2 runs (40 atoms): 13 to 24 s each on 4 vCPUs (AMD EPYC).", "r²SCAN single point, 3 runs (40 atoms): from 15 s (3×3×3 k-mesh, spin-polarised) to 24 s (4×4×4 k-mesh) on 4 vCPUs, summing to 59 s.", "r²SCAN relaxation (40 atoms, 3×3×3 k-mesh, 5 steps): 20 s on 4 vCPUs (AMD EPYC 9R45).", "r²SCAN single point with band energies, 2 runs (40 atoms, 3×3×3 k-mesh): 10 s (bands at 12 k-points) and 25 s (bands at 26 k-points) on 4 vCPUs (AMD EPYC).", "r²SCAN single point, 2 runs (40 atoms): 8 s (4×4×4 k-mesh) and 11 s (3×3×3 k-mesh, spin-polarised) on 16 vCPUs (AMD EPYC).", "r²SCAN single point, 2 runs (40 atoms): 19 s (24 k-points) and 20 s (3×3×3 k-mesh, spin-polarised) on 4 vCPUs (AMD EPYC).", "r²SCAN relaxation, 4 runs: from 9 s (40 atoms, 3×3×3 k-mesh, 2 steps) to 1.7 min (120 atoms, 2×2×2 k-mesh, 6 steps) on 16 vCPUs (AMD EPYC), summing to 3.1 min.", "r²SCAN single point with band energies, 3 runs: from 12 s (40 atoms, 32 k-points, bands at 12 k-points) to 99 s (120 atoms, 1 k-point, bands at 14 k-points) on 16 vCPUs (AMD EPYC), summing to 2.2 min.", "r²SCAN single point with band energies, 2 runs (40 atoms, 3 k-points, bands at 3 k-points): 12 to 13 s each on 4 vCPUs (AMD EPYC).", "The learned potential PET-MAD, relaxations of the shaken end members, with the choice of their supercell (120 atoms): 5.0 min on 4 vCPUs (AMD EPYC).", "HSE06 single point with band energies, 2 runs (40 atoms, bands at 3 k-points): 36 s (2×2×2 k-mesh) and 1.8 min (3 k-points) on 16 vCPUs (AMD EPYC).", "HSE06 single point with band energies (40 atoms, 3×3×3 k-mesh, bands at 3 k-points): 62 s on 32 vCPUs (AMD EPYC).", "HSE06 single point with band energies (40 atoms, 3 k-points, bands at 3 k-points): 97 s on 16 vCPUs (AMD EPYC).", "icet and the learned potential PET-MAD, search for a special quasirandom structure, and its relaxation to start DFT from (120 atoms): 1.9 min on 4 vCPUs (AMD EPYC).", "r²SCAN+SOC single point with band energies, 3 runs: from 14 s (40 atoms, 3 k-points, bands at 3 k-points) to 94 s (120 atoms, 1 k-point, bands at 2 k-points) on 16 vCPUs (AMD EPYC), summing to 2.1 min.", "HSE06 single point with unfolded bands (120 atoms, 1 k-point, bands at 3 k-points): 46 min on 16 vCPUs (AMD EPYC).", "Together these used 17 vCPU-hours.", "Its runs, timed or not, include those on its pure end members."]}}